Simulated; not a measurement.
{"formula": "MnGa3", "space_group": "P4_2/mnm", "property": "surface energy and work function", "of": {"face": "(1 1 1)", "terminations": ["2 Ga, with Mn at 0.16 Å beneath it as cut", "Ga, with 2 Ga at 0.25 Å beneath it as cut"]}, "method": {"name": "r²SCAN on a slab", "program": "dft", "known_error": "In our r²SCAN tests on four faces of Fe and Ni, work functions were 0.25 to 1.0 eV too low, and Fe's mean surface energy matched measurement; other magnets' are untested."}, "notes": ["The slab was started in the crystal's magnetic order, and no other was tried at the face.", "The surface stress is rough: in our test on one face of a metal, it went from 0.8 to 1.9 N/m with the mesh and the thickness.", "The moments are sizes, for each element's outermost atoms, however deep those lie. Each is within a sphere whose radius is about 0.4 of its atom's shortest bond, so a change in that bond at the face changes the value by that alone.", "The cut breaks 18.2 Ga–Ga (2.86 to 2.92 Å), 12.6 Mn–Ga (2.41 to 2.52 Å) and 1.4 Mn–Mn (2.53 Å) bonds per nm², for the two new faces together.", "The slab's two sides differ, so its energy and stress are their means, and any pair of numbers is in the order of the terminations.", "The slab is bare and stoichiometric. A learned potential (PET-OMat) chose its cut and starting positions, from which r²SCAN relaxed it, with its middle held. A reconstruction may have been missed, and no other thickness was tried.", "The remaining notes are on the crystal's structure and ground state.", "r²SCAN can give a metal moments that are too large, or that the real one lacks, and can choose the wrong order."], "caution": "Some of these results are doubtful; see the notes after them.", "values": {"mean_surface_energy_J_per_m2": 1.06, "work_function_eV": [4.38, 4.31], "mean_tensile_surface_stress_averaged_over_directions_N_per_m": 0.4, "outer_atoms_move_out_from_slab_middle_A": [{"Ga": -0.16}, {"Ga": 0.06}], "moment_within_spheres_of_topmost_atoms_μB": [{"Mn": 3.23}, {"Mn": 3.36}], "their_moment_within_spheres_in_the_crystal_μB": [{"Mn": 2.08}, {"Mn": 2.08}]}, "structure": {"cell": {"a": 6.276, "c": 6.739}, "sites": [["Mn", "4f", 0.1427, 0.1427, 0], ["Ga", "4c", 0, 0.5, 0], ["Ga", "8j", 0.3368, 0.3368, 0.2579]], "relaxed_in": "r²SCAN", "starting_structure": "a calculated one, made by putting other elements into a structure from the Materials Project or the Crystallography Open Database and relaxing it with the learned potential PET-OMat", "slab": {"atoms": 48, "thickness_A": 11.1, "surface_cell": {"a": 8.88, "b": 9.21, "gamma": 61.2}}}, "ground_state": {"method": "r²SCAN", "program": "dft", "energy_above_hull_meV_per_atom": 66, "magnetic_order": "antiferromagnetic"}, "notes_on_the_results": {"notes": ["Relaxing moves Ga atoms by up to 1.0 Å, so the values are of a face that has rearranged, and may no longer end as it was cut.", "Another cut of this face gives 1.12 J/m².", "The remaining notes are on the crystal's structure and ground state.", "Learned potentials relaxed some other structures of this formula and put them higher, and DFT didn't calculate them, so one may still be lower."]}, "run_times": {"this_property": ["The learned potential PET-OMat, first guess at the structure, which DFT may not use (16 atoms): 10 s on 4 vCPUs (AMD EPYC).", "The learned potential PET-OMat, screening and relaxations of candidate slabs, 3 runs (at most 96 atoms): from 47 s (1 face) to 6.6 min (13 faces) on 16 vCPUs, summing to 8.9 min.", "r²SCAN relaxation in a fixed cell, 5 runs (spin-polarised, cell with vacuum): from 3.6 min (32 atoms, 36 k-points, 10 steps) to 15 min (64 atoms, 16 k-points, 21 steps) on 16 vCPUs (AMD EPYC), summing to 34 min.", "r²SCAN single point, 9 runs (spin-polarised): from 48 s (16 atoms, 810 k-points) to 4.7 min (64 atoms, 36 k-points, cell with vacuum) on 16 vCPUs (AMD EPYC), summing to 23 min.", "Together these used 17 vCPU-hours.", "These runs were for 5 cuts of its faces together."]}}